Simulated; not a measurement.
{"title": "H₂O adding across the Si–N back bond (to *NH) of (*N)₂(*NH)Si(OH), with a second H₂O as the proton's relay, on amorphous Si₃N₄ with 4.3 NH₂ and 4.3 NH per nm², at site 2", "sort": "addition across a back bond", "process": "chemical etching, by neutral molecules or atoms in a vacuum, with no ions, light or solvent", "equation": "(*N)₂(*NH)Si(OH) + H₂O(g) + H₂O(g) → (*N)₂Si(OH)₂···*NH₂ + H₂O(g)", "notation": "A star marks an atom that is bound to the rest of the solid, a dot a dangling bond, and (g) one molecule or atom in the gas.", "surface": "amorphous Si₃N₄ with 4.3 NH₂ and 4.3 NH per nm². On the reacting Si atom, OH took the place of NH₂. The values are those of this slab's site 2 alone, and a glass's other sites can differ widely, even with the same formula.", "molecules": ["H₂O, water"], "series": [{"series": "A molecule breaks one of a surface atom's bonds (the etchant: H₂O; the surface: amorphous Si₃N₄ with 4.3 NH₂ and 4.3 NH per nm²; the site: 2; the bond: to *NH (a back bond); the atom's end groups: (OH); the atom's bonds to the solid: 3)", "what_changes": "the proton's relay", "here": "H₂O"}, {"series": "A molecule breaks one of a surface atom's bonds (the etchant: H₂O; the proton's relay: H₂O; the surface: amorphous Si₃N₄ with 4.3 NH₂ and 4.3 NH per nm²; the site: 2; the atom's end groups: (OH); the atom's bonds to the solid: 3; the kind of bond: one to the solid)", "what_changes": "the bond", "here": "to *NH (a back bond)"}, {"series": "A molecule breaks one of a surface atom's bonds (the etchant: H₂O; the proton's relay: H₂O; the atom's end groups: (OH); the atom's bonds to the solid: 3; the kind of bond: one to the solid)", "what_changes": "the surface and its site, and where an atom has unlike bonds the one that breaks", "here": "amorphous Si₃N₄ with 4.3 NH₂ and 4.3 NH per nm²; site 2; (*N)₂(*NH)Si(OH); bond to *NH (a back bond)"}, {"series": "A molecule breaks one of a surface atom's bonds (the etchant: H₂O; the proton's relay: H₂O; the surface: amorphous Si₃N₄ with 4.3 NH₂ and 4.3 NH per nm²; the site: 2; the atom's end groups at first: (OH); the kind of bond: one to the solid; the earlier steps' gas: H₂O)", "what_changes": "the number of earlier steps on that atom, and where an atom has unlike bonds the one that breaks", "here": "0, (*N)₂(*NH)Si(OH), bond to *NH (a back bond)"}], "method": {"slab": "The slab was cut from a glass that learned NEP potentials quenched from the melt, and that r²SCAN+rVV10 relaxed to zero stress. Its lower part is held, and the cut bonds there are capped with H. The learned PET-MAD-S 1.6 annealed both the glass and the slab's top, and r²SCAN+rVV10 then chose among several forms. For this record DFT relaxed all but the 39 held atoms of the slab's 104 (Si₃₁N₄₅H₂₇O), in a periodic cell of 10.73 by 10.87 Å at 87° (1.16 nm²) that is 25 Å high. The cell's sides and the held atoms' places were set beforehand, with our DFT code, another plane-wave PAW code.", "dft": "Plane-wave PAW DFT in VASP 6.6.1, with a cutoff of 500 eV, the Γ point alone, Gaussian smearing of 0.01 eV and a dipole correction. Each gas is one molecule in a box, at the same cutoff. The PAW datasets are VASP's H_GW, N_GW_new, O_GW_new and Si, whose projectors are applied in real space on slabs. Structures were converged on r²SCAN+rVV10's own forces, to 0.03 eV/Å unless a doubt says otherwise, by our optimiser, in which a learned potential only chooses the next point. Each energy is then a single point from a fresh start, with its total moment held at a whole number. Where a closed shell on a slab had orbitals that polarise easily, or a narrow gap, a start with opposed moments was tried too, and a triplet if that won, if the gap was narrow or, in r²SCAN+rVV10, if one atom had filled and empty levels close together. A molecule with a small gap was tried at other total moments. Other methods began from r²SCAN+rVV10's moments, and on a slab kept an open shell's total. The lowest state is given, and that search can miss a lower one. The values in HSE06-D3(BJ), rev-vdW-DF2 and RPBE are such single points on r²SCAN+rVV10's structures, and not those methods' own minima or saddles. RPBE has no dispersion term, so can put a state that dispersion binds, as it does a large adsorbed molecule, far too high. Short launches in RPBE start each run, seed its spins, and print the charges of r²SCAN+rVV10's orbitals, which they then hold still. Their energies and forces, of which VASP can warn, aren't used. HSE06's exact exchange is on VASP's coarser grid (PRECFOCK = Fast), which by an estimate puts about 1% of such cases off by 0.02 to 0.05 eV, or over 10% of a small value.", "search": "Paths were searched with the potential PET-MAD (PET-MAD-S 1.6, learned from r²SCAN without spin), with D3(BJ) added. From 1 choice of reacting atoms it relaxed 179 poses with the bonds half made, tried to climb from 29 of them to saddles, and drove the bonds from 16 other starts, and found 4 paths, repeats included. 2 of the lowest paths were then tried in DFT. The record gives one that runs downhill from the gas if there is one, and otherwise the lowest, preferring those without side reactions. Each saddle has a negative curvature in DFT, and was followed down on both sides. A lower path, or another reaction altogether, may exist. Any barrier between the gas and the path's start wasn't searched for in DFT. Beside those counts, a second search from 40 new starts, with another learned potential, offered DFT no further path. The lowest product was also sought by a second search, from new starts. Adsorbed forms were then sought again, by 234 relaxations on PET-MAD, this time also keeping those in which a proton passes to a base. DFT relaxed none of the new forms.", "zero_point_terms": "They are harmonic, from the vibrations of 14 atoms at and around the reacting bonds, with all the others held. DFT's are from central differences of 0.03 Å, which soften the turning of an X–H, so that a free H₂'s or HF's reads up to about 200i cm⁻¹. "}, "known_errors": ["Where 17 saddles from the same search were set against experiments, mostly for small molecules on silicon and metals, r²SCAN+rVV10's energy from the gas was off by 0.38 eV on average (70% of their mean size), and too low in 16. Against seven measured activation energies of eliminations from silanes, halodisilanes and germanes in the gas, r²SCAN+rVV10 with zero-point terms was off by 0.18 eV on average (8%), and missed our mark on the changes between like reactions (0.28 eV off, or about 100% of their mean size). On those molecules ωB97M-V (7%) and CCSD(T) (5%) met our marks. The highest step of one atom's removal didn't predict the measured activation energies of eight whole etches of Si and SiO₂, and missed our mark. Three of those, all by halogens or their atoms, had a stage for which no path to a stable product was found, and the other five were off by 0.8 eV on average (about 80%). These checks, and any counts of repeated searches, are from calculations in our DFT code, another code. The quickest 26 of 28 steps that were searched afresh in both codes had the same sort of outcome, though in one a search found only a part of the path. Their r²SCAN+rVV10 barriers and other energies differed by a mean 0.018 eV (under 2%), and by at most 0.05 eV but for two reaction energies (0.13 and 0.28 eV), whose searches probably found different products. The other 2 weren't compared.", "In a random 44 steps with a whole barrier, a harder search from another seed moved that by a mean 0.04 eV (3%), and lowered no highest saddle by over 0.05 eV, but in two it found only a barrier 0.3 or 0.5 eV (5 or 48%) higher. Of eight with a partial or stray path, it lowered one by 1.05 eV (75% of those barriers' mean). Of 11 with no barrier, it gave a saddle in one. ", "Energies are electronic ones, extrapolated to no smearing, with no zero-point, thermal or entropy terms and no spin–orbit coupling. They hold for this slab and coverage, and the slab's size wasn't varied for this case.", "A lower adsorbed form may still lie nearby. "], "doubts": ["This is one patch of 1.2 nm² of one glass, whose sites differ from each other and from other patches'. Its top has tetrahedra that share an edge, which may be unusually reactive.", "Some of these results are doubtful; see the notes after them."], "reacting_bonds": {"mechanism_searched": "The reacting Si atom gains OH, and its N gains H. The proton goes by way of a second H₂O, which takes it and gives up one of its own. The learned potential found no product in which those two stay apart, so they may keep a dative bond (···).", "site_and_mechanism": "by a relay", "bonds_to_form": ["Si62–O105", "O108–H106", "N68–H109"], "bonds_to_break": ["O105–H106", "O108–H109"], "bonds_free_to_break_or_stay": ["Si62–N68"]}, "outcome": "One saddle was found on the path.", "values": [{"quantity": "barrier, with further reactions", "definition": "The energy of the saddle less that of the path's start. It isn't that of the equation as written, since other bonds have changed too (in the saddle, N48–Si62 parted or parting).", "eV": {"r²SCAN+rVV10": 1.77, "HSE06-D3(BJ)": 1.87, "rev-vdW-DF2": 1.68, "RPBE": 1.86}, "agreement": "The slab's 3 methods with dispersion span 0.19 eV, or 11% of r²SCAN+rVV10's value.", "zero_point_term_to_add_eV": {"r²SCAN+rVV10": -0.12}}, {"quantity": "saddle's energy from the gas, with further reactions", "definition": "The energy of the saddle less that of the reactants apart. It's negative where the saddle lies below the gas's level. It isn't that of the equation as written, since other bonds have changed too (in the saddle, N48–Si62 parted or parting).", "eV": {"r²SCAN+rVV10": 0.35, "HSE06-D3(BJ)": 0.56, "rev-vdW-DF2": 0.35, "RPBE": 1.33}, "agreement": "The slab's 3 methods with dispersion agree on the sign, and span 0.21 eV, or 60% of r²SCAN+rVV10's value. RPBE, without dispersion, has the same sign as r²SCAN+rVV10.", "zero_point_term_to_add_eV": {"r²SCAN+rVV10": 0.09}}, {"quantity": "reverse barrier, with further reactions", "definition": "The energy of the saddle less that of the path's end. It isn't that of the equation as written, since other bonds have changed too (in the saddle, N48–Si62 parted or parting; in the path's end, Si46–N55 and N48–Si62 parted).", "eV": {"r²SCAN+rVV10": 3.61, "HSE06-D3(BJ)": 3.59, "rev-vdW-DF2": 3.35, "RPBE": 3.64}, "agreement": "The slab's 3 methods with dispersion span 0.26 eV, or 7% of r²SCAN+rVV10's value.", "zero_point_term_to_add_eV": {"r²SCAN+rVV10": -0.12}}, {"quantity": "adsorption energy", "definition": "The energy of the path's start less that of the reactants apart. It's negative where the gas binds, before it reacts. Only places near the reacting sites were searched.", "eV": {"r²SCAN+rVV10": -1.42, "HSE06-D3(BJ)": -1.32, "rev-vdW-DF2": -1.32, "RPBE": -0.54}, "agreement": "The slab's 3 methods with dispersion agree on the sign, and span 0.10 eV, or 7% of r²SCAN+rVV10's value. RPBE, without dispersion, has the same sign as r²SCAN+rVV10.", "zero_point_term_to_add_eV": {"r²SCAN+rVV10": 0.21}}, {"quantity": "reaction energy, with further reactions", "definition": "The energy of the products apart less that of the reactants apart. It's negative where the step releases energy. The surface after was relaxed from this path's end, and may not be in its lowest form. It isn't that of the equation as written, since other bonds have changed too (in the surface after the step, Si46–N55 and N48–Si62 parted).", "eV": {"r²SCAN+rVV10": -2.54, "HSE06-D3(BJ)": -2.36, "rev-vdW-DF2": -2.34, "RPBE": -2.1}, "agreement": "The slab's 3 methods with dispersion agree on the sign, and span 0.20 eV, or 8% of r²SCAN+rVV10's value. RPBE, without dispersion, has the same sign as r²SCAN+rVV10.", "zero_point_term_to_add_eV": {"r²SCAN+rVV10": 0.12}}, {"quantity": "reaction energy before anything leaves, with further reactions", "definition": "The energy of the path's end less that of the reactants apart. It isn't that of the equation as written, since other bonds have changed too (in the path's end, Si46–N55 and N48–Si62 parted).", "eV": {"r²SCAN+rVV10": -3.26, "HSE06-D3(BJ)": -3.03, "rev-vdW-DF2": -3.0, "RPBE": -2.31}, "agreement": "The slab's 3 methods with dispersion agree on the sign, and span 0.26 eV, or 8% of r²SCAN+rVV10's value. RPBE, without dispersion, has the same sign as r²SCAN+rVV10.", "zero_point_term_to_add_eV": {"r²SCAN+rVV10": 0.21}}, {"quantity": "desorption energy of what leaves, with further reactions", "definition": "The energy of the products apart less that of the path's end. It includes the surface's relaxation afterwards, and no barrier to it was searched for. It isn't that of the equation as written, since other bonds have changed too (in the surface after the step, Si46–N55 and N48–Si62 parted; in the path's end, Si46–N55 and N48–Si62 parted).", "eV": {"r²SCAN+rVV10": 0.72, "HSE06-D3(BJ)": 0.67, "rev-vdW-DF2": 0.66, "RPBE": 0.21}, "agreement": "The slab's 3 methods with dispersion agree on the sign, and span 0.06 eV, or 8% of r²SCAN+rVV10's value. RPBE, without dispersion, has the same sign as r²SCAN+rVV10.", "zero_point_term_to_add_eV": {"r²SCAN+rVV10": -0.09}}], "notes": ["No rate is given, since the barrier or the vibrations that were calculated don't support one."], "states": {"about": "All of these are r²SCAN+rVV10's, unless a key names another method. An atom's number is its place in the cell, and a bonded neighbour is any atom within about 1.3 times the sum of the covalent radii, which at a saddle can be a mere contact. Energies count from the surface before the step, with any arriving gas far away. An imaginary wavenumber is from DFT's curvature along a direction that the optimiser's model gave, so its size is roughly a lower limit. Stiff vibrations are the harmonic ones above 1300 cm⁻¹, of the atoms around the reacting bonds alone. A slab's gap and edges are those of the whole thin slab at its k-points, surface states and underside included, so they aren't the material's own. Where a molecule has no bound empty level, its LUMO is a state of its box. The dipole is the whole cell's, and is positive where its positive end is on top. Bader's charges are from VASP's smooth valence density, in basins that critic2 found, and in tests lay up to 0.23 e from those of our DFT code (about 6% of Si's, and 10% of H's). ", "in_order": [{"state": "the surface before the step", "is": "a minimum", "lengths_Å": {"Si62–N68": 1.71}, "stiff_vibrations_per_cm": [3394, 3546], "bonded_neighbours_Å": {"Si62": "O103 1.64, N68 1.71, N56 1.79, N48 1.86", "N68": "H87 1.01, Si62 1.71, Si46 1.72"}, "bader_charges_e": {"Si62": 3.09, "N68": -1.97}, "gap_eV": {"r²SCAN+rVV10": 3.82, "HSE06-D3(BJ)": 4.48}, "band_edges_from_the_vacuum_eV": {"r²SCAN+rVV10": {"highest_filled": -4.7, "lowest_empty": -0.88}, "HSE06-D3(BJ)": {"highest_filled": -5.35, "lowest_empty": -0.87}}, "dipole_e_Å": 0.36, "angles_deg": {"Si62–N68–Si46": 112}}, {"state": "the first arriving gas", "is": "a molecule of H₂O", "lengths_Å": {"O105–H106": 0.96}, "stiff_vibrations_per_cm": [1629, 3778, 3882], "bonded_neighbours_Å": {"O105": "H106 0.96, H107 0.96", "H106": "O105 0.96"}, "bader_charges_e": {"O105": -1.25, "H106": 0.62}, "homo_lumo_gap_eV": {"r²SCAN+rVV10": 7.19, "HSE06-D3(BJ)": 7.95}}, {"state": "the second arriving gas", "is": "a molecule of H₂O", "lengths_Å": {"O108–H109": 0.96}, "stiff_vibrations_per_cm": [1629, 3778, 3882], "bonded_neighbours_Å": {"O108": "H109 0.96, H110 0.96", "H109": "O108 0.96"}, "bader_charges_e": {"O108": -1.25, "H109": 0.62}, "homo_lumo_gap_eV": {"r²SCAN+rVV10": 7.19, "HSE06-D3(BJ)": 7.95}}, {"state": "the path's start", "is": "a minimum", "energy_eV": -1.42, "lengths_Å": {"Si62–O105": 4.15, "O108–H106": 1.74, "N68–H109": 2.04, "O105–H106": 0.99, "O108–H109": 0.98, "Si62–N68": 1.71}, "stiff_vibrations_per_cm": [1651, 1681, 3212, 3318, 3331, 3406, 3509, 3830], "bonded_neighbours_Å": {"Si62": "O103 1.64, N68 1.71, N56 1.80, N48 1.86", "N68": "H87 1.02, Si62 1.71, Si46 1.73", "O105": "H107 0.96, H106 0.99", "H106": "O105 0.99", "O108": "H109 0.98, H110 0.99", "H109": "O108 0.98"}, "bader_charges_e": {"Si62": 3.09, "N68": -1.98, "O105": -1.32, "H106": 0.69, "O108": -1.33, "H109": 0.64, "sum over the atoms from the gas": -0.05}, "gap_eV": {"r²SCAN+rVV10": 3.94, "HSE06-D3(BJ)": 4.67}, "dipole_e_Å": 0.2}, {"state": "the saddle", "is": "a saddle", "energy_eV": 0.35, "lengths_Å": {"Si62–O105": 2.18, "O108–H106": 1.27, "N68–H109": 1.08, "O105–H106": 1.17, "O108–H109": 1.61, "Si62–N68": 1.79}, "angles_deg": {"H106–O105–Si62": 100, "N68–Si62–O105": 74, "O105–H106–O108": 162, "H109–O108–H106": 78, "O108–H109–N68": 148, "Si62–N68–H109": 109}, "imaginary_wavenumber_per_cm": 527, "bonded_neighbours_Å": {"Si62": "O103 1.64, O105 2.18, N56 1.76, N68 1.79, N48 2.07", "N68": "H87 1.03, H109 1.08, Si46 1.78, Si62 1.79", "O105": "H107 0.96, H106 1.17, Si62 2.18", "H106": "O105 1.17", "O108": "H110 0.96", "H109": "N68 1.08"}, "bader_charges_e": {"Si62": 3.07, "N68": -1.83, "O105": -1.36, "H106": 0.64, "O108": -1.31, "H109": 0.56}, "gap_eV": {"r²SCAN+rVV10": 3.98, "HSE06-D3(BJ)": 4.66}, "dipole_e_Å": 0.24}, {"state": "the path's end", "is": "a minimum", "energy_eV": -3.26, "lengths_Å": {"Si62–O105": 1.65, "O108–H106": 0.96, "N68–H109": 1.03, "O105–H106": 3.49, "O108–H109": 2.08, "Si62–N68": 1.74}, "stiff_vibrations_per_cm": [1655, 3134, 3207, 3242, 3342, 3802, 3826], "bonded_neighbours_Å": {"Si62": "O103 1.63, O105 1.65, N56 1.72, N68 1.74", "N68": "H109 1.03, Si46 1.73, Si62 1.74", "O105": "H107 0.96, Si62 1.65", "H106": "O108 0.96", "O108": "H106 0.96, H110 0.99", "H109": "N68 1.03"}, "bader_charges_e": {"Si62": 3.16, "N68": -2.0, "O105": -1.46, "H106": 0.61, "O108": -1.29, "H109": 0.47}, "gap_eV": {"r²SCAN+rVV10": 3.99, "HSE06-D3(BJ)": 4.6}, "dipole_e_Å": 0.38, "other_bonds_since_the_reactants": "Si46–N48 and N55–H87 formed, and Si46–N55, N48–Si62 and N68–H87 parted"}, {"state": "the surface after the step", "is": "a minimum", "lengths_Å": {"Si62–O105": 1.65, "N68–H109": 1.02, "Si62–N68": 1.75}, "stiff_vibrations_per_cm": [3032, 3229, 3449, 3819], "bonded_neighbours_Å": {"Si62": "O103 1.63, O105 1.65, N56 1.72, N68 1.75", "N68": "H109 1.02, Si46 1.74, Si62 1.75", "O105": "H107 0.96, Si62 1.65", "H109": "N68 1.02"}, "bader_charges_e": {"Si62": 3.16, "N68": -1.96, "O105": -1.46, "H109": 0.43}, "gap_eV": {"r²SCAN+rVV10": 4.07, "HSE06-D3(BJ)": 4.73}, "band_edges_from_the_vacuum_eV": {"r²SCAN+rVV10": {"highest_filled": -4.93, "lowest_empty": -0.87}, "HSE06-D3(BJ)": {"highest_filled": -5.56, "lowest_empty": -0.83}}, "dipole_e_Å": 0.27, "other_bonds_since_the_reactants": "Si46–N48 and N55–H87 formed, and Si46–N55, N48–Si62 and N68–H87 parted"}, {"state": "the leaving gas", "is": "a molecule of H₂O", "lengths_Å": {"O108–H106": 0.96}, "stiff_vibrations_per_cm": [1635, 3780, 3884], "bonded_neighbours_Å": {"H106": "O108 0.96", "O108": "H106 0.96, H110 0.96"}, "bader_charges_e": {"H106": 0.62, "O108": -1.24}, "homo_lumo_gap_eV": {"r²SCAN+rVV10": 7.19, "HSE06-D3(BJ)": 7.95}}]}, "structures": {"about": "Positions in Å of the reacting groups and the atoms that hold them, with the vacuum along +z. The minima and saddles are r²SCAN+rVV10's. The slab is periodic in its plane, so two bonded atoms may be printed a cell apart.", "the path's start": "Si46 7.81 -0.51 11.51; N48 7.80 2.44 11.43; N56 4.73 1.27 12.22; Si62 6.43 1.79 12.50; N68 7.35 0.40 12.91; H87 6.99 -0.22 13.64; O103 6.25 2.86 13.73; O105 6.77 -0.91 15.64; H106 7.73 -0.66 15.62; H107 6.35 -0.26 16.21; O108 9.28 -0.10 15.07; H109 8.91 0.19 14.21; H110 9.93 -0.80 14.79", "the saddle": "Si46 7.85 -0.51 11.43; N48 7.82 2.39 11.47; N56 4.70 1.29 12.25; Si62 6.31 1.79 12.76; N68 7.30 0.31 12.91; H87 6.67 -0.40 13.31; O103 6.32 3.20 13.60; O105 5.87 0.96 14.72; H106 6.95 0.91 15.17; H107 5.37 1.64 15.19; O108 8.21 0.85 15.27; H109 7.99 0.42 13.73; H110 8.50 0.14 15.86", "the path's end": "Si46 7.73 0.42 11.25; N48 8.13 2.14 11.16; N56 4.57 1.13 12.37; Si62 5.89 1.14 13.47; N68 7.28 0.25 12.92; H87 7.98 -1.52 13.24; O103 6.20 2.69 13.85; O105 5.47 0.29 14.83; H106 8.71 -0.64 15.70; H107 4.69 0.62 15.29; O108 9.35 -0.19 15.14; H109 8.04 0.30 13.60; H110 9.97 -0.90 14.84"}, "notes_on_the_results": {"doubts": ["By the path's end, Si46–N55, N48–Si62 and N68–H87 parted too. The equation doesn't show that, and the energies include it.", "Another proposed path, which might be lower, came to nothing in DFT. It reacted in another way first."]}, "run_times": ["relaxations with the learned potential PET-MAD and D3(BJ) (104 atoms): 99 s on 8 vCPUs (AMD EPYC).", "r²SCAN+rVV10 relaxation in VASP, with the learned potential PET-MAD choosing the steps, 14 runs (104 to 110 atoms): 173 to 533 s each on 32 vCPUs (AMD EPYC, Intel Xeon).", "r²SCAN+rVV10 single point in VASP, after a rough start in RPBE, 17 runs (104 to 110 atoms): 167 to 262 s each on 32 vCPUs (AMD EPYC, Intel Xeon).", "search for the lowest product with the learned potential PET-MAD and D3(BJ), 3 runs (107 to 110 atoms): 550 to 901 s each on 16 vCPUs (AMD EPYC, Intel Xeon).", "search for the step's paths with the learned potential PET-MAD and D3(BJ) (110 atoms): 7,681 s on 16 vCPUs (AMD EPYC).", "starts for a second search with the learned potential PET-MAD and D3(BJ) (110 atoms): 557 s on 8 vCPUs (AMD EPYC).", "searches for saddles and their ends with a learned potential, and not DFT (110 atoms): 187 s on one shared H100.", "r²SCAN+rVV10 relaxation of a molecule in VASP, with the learned potential PET-MAD choosing the steps, 2 runs (3 atoms): 79 to 185 s each on 8 vCPUs (AMD EPYC).", "r²SCAN+rVV10 single point of a molecule in VASP, after a rough start in RPBE, 2 runs (3 atoms): 91 to 124 s each on 8 vCPUs (AMD EPYC).", "r²SCAN+rVV10 search for saddles and their ends in VASP, with the learned potential PET-MAD choosing the steps (110 atoms): 9,792 s on 32 vCPUs (AMD EPYC).", "first guesses at the step's saddles with the learned potential PET-MAD and D3(BJ) (107 atoms): 262 s on 16 vCPUs (Intel Xeon).", "relaxations with a learned potential, and not DFT (107 atoms): 50 s on one shared H100.", "rev-vdW-DF2 single point of a molecule in VASP, after a rough start in RPBE, 2 runs (3 atoms): 38 to 53 s each on 8 vCPUs (AMD EPYC, Intel Xeon).", "RPBE single point of a molecule in VASP, after a rough start in RPBE, 2 runs (3 atoms): 19 to 20 s each on 8 vCPUs (AMD EPYC, Intel Xeon).", "HSE06-D3(BJ) single point of a molecule in VASP, after a rough start in RPBE, 2 runs (3 atoms): 25 to 35 s each on 8 vCPUs (AMD EPYC, Intel Xeon).", "rev-vdW-DF2 single point in VASP, after a rough start in RPBE, 5 runs (104 to 110 atoms): 121 to 161 s each on 16 vCPUs (AMD EPYC, Intel Xeon).", "RPBE single point in VASP, after a rough start in RPBE, 5 runs (104 to 110 atoms): 105 to 146 s each on 16 vCPUs (AMD EPYC, Intel Xeon).", "HSE06-D3(BJ) single point in VASP, after a rough start in RPBE, 5 runs (104 to 110 atoms): 183 to 268 s each on 32 vCPUs (AMD EPYC).", "r²SCAN+rVV10 force constants by finite differences in VASP, 5 runs (104 to 110 atoms): 1,915 to 6,257 s each on 32 vCPUs (AMD EPYC, Intel Xeon).", "r²SCAN+rVV10 force constants by finite differences in VASP, 2 runs (3 atoms): 425 to 607 s each on 8 vCPUs (AMD EPYC, Intel Xeon).", "search for adsorbed complexes with the learned potential PET-MAD and D3(BJ), 2 runs (110 atoms): 529 to 1,527 s each on 16 vCPUs (AMD EPYC, Intel Xeon)."]}